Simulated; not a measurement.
{"formula": "Ga2GeO5", "space_group": "Cmcm", "property": "point defect", "of": {"defect": "Ge vacancy"}, "method": {"name": "HSE06 supercell at one k-point, with the atoms held where r²SCAN left them after a search in PBEsol, and corrected for its size", "program": "VASP 6.6.1, with our DFT code for the band gap and the permittivities, and pydefect 0.10.1 for the correction", "known_error": "This sort of defect wasn't checked systematically, but donors' levels deeper than 0.1 eV were 0.3 eV from measured ones on average, and anion vacancies' 0.5 eV; it binds localised holes less deeply than our study in r²SCAN, by up to 2 eV in the widest gaps."}, "notes": ["Charges from +4 to −4 were calculated, in a supercell of 80 atoms whose images lie 9.6 Å apart. There, at one mean-value k-point, away from Γ, VASP relaxed 75 defect structures with PBEsol, and then, with r²SCAN, the best at each charge that the defect held. A relaxation stops, often at its first step in the second functional, once it is predicted to gain under 4 meV more in the first or 8 meV in the second, and that gain is counted. One that runs out of steps may have up to 50 meV left. The size correction (after Kumagai and Oba) uses a static permittivity of 10 to 36 by axis.", "At a charge of −2 or above, the vacancy's holes can bond the anions around it in many ways. So further starting structures brought those anions together, or moved one towards the empty site. The most promising new structures, if any, were also relaxed in r²SCAN, and count where it finds them clearly lower. A still lower one isn't ruled out.", "Each charge's spin was chosen at a k-point that splits degenerate levels, and in PBEsol unless another came close there, so a higher one may be the true one. Only the nearest neighbours are listed, so longer bonds may be left out.", "The remaining notes are on the crystal's structure and ground state.", "The gap in r²SCAN is typically 20 to 30% too narrow, by our tests."], "caution": "Some of these results are doubtful; see the notes after them.", "values": {"host_band_gap_eV": 4.55, "stable_charges": null, "transition_levels": [{"charges": "+4/+3", "above_valence_band_eV": null, "below_conduction_band_eV": null}, {"charges": "+3/+1", "above_valence_band_eV": null, "below_conduction_band_eV": null}, {"charges": "+1/0", "above_valence_band_eV": null, "below_conduction_band_eV": null}, {"charges": "0/-1", "above_valence_band_eV": null, "below_conduction_band_eV": null}, {"charges": "-1/-2", "above_valence_band_eV": null, "below_conduction_band_eV": null}, {"charges": "-2/-4", "above_valence_band_eV": 3.5, "below_conduction_band_eV": 1.05}]}, "structure": {"cell": {"a": 3.65, "b": 9.767, "c": 9.594}, "sites": [["Ga", "8f", 0, 0.133, 0.0678], ["Ge", "4c", 0, 0.8149, 0.25], ["O", "4c", 0, 0.2566, 0.25], ["O", "8f", 0, 0.0549, 0.6157], ["O", "8f", 0, 0.3112, 0.589]], "relaxed_in": "r²SCAN", "starting_structure": "a calculated one from the Alexandria database"}, "ground_state": {"method": "r²SCAN", "program": "our DFT code", "energy_above_hull_meV_per_atom": 56, "magnetic_order": "none"}, "notes_on_the_results": {"notes": ["VASP then ran HSE06 on ten of the defect's structures and on the perfect cell, with the atoms held. Those are the states that were stable in r²SCAN or might become so, and the hybrid hasn't tested any other charge. The valence-band top is the perfect cell's highest level, moved by r²SCAN's step from its k-point to the true top, and the gap of 4.5 eV is HSE06's by our DFT code.", "The study in r²SCAN has these doubts. At a charge of +3, but for the move of the valence-band top to HSE06's, holes are bound hardly more deeply than in the perfect crystal, if at all, and may lie on the host. So that charge isn't counted. A separate search, for the crystal's neutral vacancies, which our DFT code relaxed from a learned potential's guesses, found this defect lower, with a formation energy at the valence-band top of 4.88 eV at a charge of 0. So which charges are stable isn't settled, nor is any level or energy that this undercuts. With the Fermi level at the conduction-band bottom, Ga on Ge's site and a distant vacancy of Ga together cost 2.3 eV less, so there this vacancy may turn into such a pair. By this method a hole also traps itself in the perfect crystal, by 0.74 eV, so no more than the rest of its depth binds it to the defect. Whether a charge more positive than +1 is stable isn't known, since that turns on an energy that this method can't give. The hybrid ran only on its structures, so a level beside a charge of +4, +3, +1, 0 and −1 isn't settled here either.", "As the Fermi level rises through the gap, the defect's charge seems to go from +4 to +3, then +1, then 0, then −1, then −2, then −4. (+4/+3) isn't settled, and came out 0.85 eV above the valence-band top and 3.70 eV below the conduction-band bottom. (+3/+1) isn't settled, and came out 1.06 eV above the valence-band top and 3.49 eV below the conduction-band bottom. It takes more than one electron at once (negative U), and there the charge +2 lies 0.55 eV higher. (+1/0) isn't settled, and came out 1.37 eV above the valence-band top and 3.17 eV below the conduction-band bottom. (0/−1) isn't settled, and came out 1.51 eV above the valence-band top and 3.03 eV below the conduction-band bottom. (−1/−2) isn't settled, and came out 2.93 eV above the valence-band top and 1.61 eV below the conduction-band bottom. (−2/−4) lies 3.50 eV above the valence-band top and 1.05 eV below the conduction-band bottom. It takes more than one electron at once (negative U), and there the charge −3 lies 0.21 eV higher.", "Counting from the valence-band top, the study from r²SCAN's energies, in the same gap, has (+4/+3) at 1.05 eV; (+3/+1) at 1.06 eV; (+1/0) at 1.26 eV; (0/−1) at 1.64 eV; (−1/−2) at 2.78 eV; (−2/−3) unsettled at 3.24 eV; (−3/−4) at 3.60 eV. That study's energy at a charge of −3 isn't plain r²SCAN's, whose self-interaction tends to spread a carrier. The trapped hole's energy is taken from its orbital, as calculated in the same structure without that carrier. Not all of that study's levels are settled.", "At a charge of −4, its 6 nearest O (at first 1.81 to 1.98 Å away) move by up to 0.5 Å outwards and 0.1 Å inwards. At a charge of −2, one O atom nearby moves 1.1 Å, and then has 1 O at 1.49 Å. At a charge of −1, with one unpaired electron and 96% of the atoms' spin on two O, its 6 nearest O (at first 1.81 to 1.98 Å away) move by up to 0.2 Å outwards and 0.1 Å inwards, and two O have formed a bond of 1.32 Å. At a charge of 0, with two unpaired electrons and 89% of the atoms' spin on two O, its 6 nearest O (at first 1.81 to 1.98 Å away) move by up to 0.2 Å outwards and 0.2 Å inwards, and two O have formed a bond of 1.23 Å. At a charge of +1, with one unpaired electron and 92% of the atoms' spin on three O, one O atom nearby moves 2.0 Å, into the empty site, and then has 2 O at 1.35 Å.", "At a charge of 0, HSE06 leaves a force of 1.7 eV/Å, net of any in the perfect cell, on an atom, so that state might gain up to some tenths of an eV by relaxing. With self-interaction taken out, the study in r²SCAN traps a hole 3.60 eV from the valence-band top, at a charge of −3. Methods can differ by half an eV or more on such a carrier, even on one structure.", "HSE06 often makes so wide a gap too narrow, by a few tenths of an eV or, in the widest, by over 2 eV, so levels may lie further from one edge or both than is given, and one just inside the true gap may be missed."]}, "run_times": {"this_property": ["Our DFT code, r²SCAN single point (16 atoms, 81 k-points): 7 s on 4 vCPUs (AMD EPYC).", "Our DFT code, HSE06 single point with band energies (16 atoms, 30 k-points, bands at 3 k-points): 43 s on 16 vCPUs (AMD EPYC).", "Our DFT code, r²SCAN single point with band energies (16 atoms, 108 k-points, bands at 4 k-points): 9 s on 4 vCPUs (AMD EPYC).", "Our DFT code, r²SCAN DFPT Γ-point phonons, permittivity and Born charges with their ground state (16 atoms, 81 k-points, further k-points of its own for the field's response): 37 s on 16 vCPUs (AMD EPYC).", "pydefect, finite-size charge corrections, 94 runs: 2 to 11 s each on 4 vCPUs, summing to 4.8 min.", "Its runs, timed or not, include those on the perfect crystal, and the semilocal search for the defect's structures."]}}